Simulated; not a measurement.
{"formula": "PdAlF6", "space_group": "P-1", "property": "orbital make-up of the electronic states", "method": {"name": "r²SCAN, with Löwdin's projections of the states", "program": "our DFT code", "known_error": "In our tests on 61 crystals, our DFT code and VASP agreed within 0.05 eV on a centre and 1 point on a share nine times in ten, but another choice of orbitals often changes a share by 10 to 60% of itself, and typically moves a centre by 0.1 eV, or by 0.3 for an early metal's d and 0.7 for a metal's p."}, "notes": ["Our DFT code projects the states on free atoms' orbitals, made orthogonal by Löwdin's method, and our own script averages over energy, so counts and shares are approximate.", "A shell's centre is the mean energy of the middle 80% of its filled states, over all its element's atoms, and its marks are the means around their 10% and 90% points. Its count includes its share of the bonds, so a formally empty shell has one too.", "What a shell has below the lowest energy that is counted, as in the 2s bands of N, O and F, is left out, so its count can be short.", "Energies are from the valence-band top, and states are counted down to −12 eV. A shell may have gaps between its marks, so its centre is a mean and needn't be a level. Weight in a distant band can pull a mark far out, and the centre too.", "The shares of the highest filled and the lowest empty state are means over any states that are degenerate with them. Those within 0.3 eV can differ, since a flatter band nearby can outweigh that state.", "The rest of the states lies in shells that aren't named, such as most elements' outer s, or in no orbital, as between the atoms. Most metals' empty p shells aren't projected on, so their neighbours' counts and shares take in part of that weight.", "The remaining notes are on the crystal's structure and ground state.", "r²SCAN can choose the wrong magnetic order, or give one to a crystal that really has none."], "caution": "The crystal's structure or ground state is in some doubt; see the notes after the results.", "values": {"filled_shells": {"Pd 4d": {"electrons_per_atom": 7.9, "centre_eV": -2.82, "lower_mark_eV": -6.3, "upper_mark_eV": -0.7}, "Al 3p": {"electrons_per_atom": 0.5, "centre_eV": -5.07, "lower_mark_eV": -6.8, "upper_mark_eV": -2.2}, "F 2p": {"electrons_per_atom": 5.6, "centre_eV": -3.78, "lower_mark_eV": -6.2, "upper_mark_eV": -1.8}}, "shares_within_0.3_eV_of_the_valence_band_top_percent": {"Pd 4d": 50, "F 2p": 45, "the rest": 4}, "shares_within_0.3_eV_of_the_conduction_band_bottom_percent": {"Pd 4d": 55, "F 2p": 39, "the rest": 6}, "shares_of_the_highest_filled_state_percent": {"Pd 4d": 49, "F 2p": 46, "the rest": 4}, "shares_of_the_lowest_empty_state_percent": {"Pd 4d": 56, "F 2p": 38, "the rest": 6}}, "structure": {"cell": {"a": 4.837, "b": 4.889, "c": 5.19, "alpha": 62.76, "beta": 89.71, "gamma": 61.13}, "sites": [["Pd", "1a", 0, 0, 0], ["Al", "1f", 0.5, 0, 0.5], ["F", "2i", 0.1251, 0.1398, 0.2571], ["F", "2i", 0.2571, 0.1453, 0.7368], ["F", "2i", 0.4195, 0.4438, 0.2759]], "relaxed_in": "r²SCAN", "starting_structure": "a calculated one from the Alexandria database"}, "ground_state": {"method": "r²SCAN", "program": "our DFT code", "energy_above_hull_meV_per_atom": 74, "magnetic_order": "antiferromagnetic", "kind_of_order_is_decided_in_this_method": false}, "notes_on_the_results": {"notes": ["The remaining notes are on the crystal's structure and ground state.", "The magnetic order is undecided, since the lowest states are too close to rank with confidence.", "The gap depends on the order: in r²SCAN and on the same k-points, another state, with a net moment of 1.0 μB per formula unit, has a gap that is 0.14 eV narrower.", "Without a U, the gap in r²SCAN of a compound with moments on an open d shell can be several times too narrow."]}, "run_times": {"this_property": ["Our DFT code, r²SCAN single point with density of states (16 atoms, 100 k-points, 1,056-point k-mesh for the density of states, spin-polarised): 34 s on 16 vCPUs (AMD EPYC)."]}}